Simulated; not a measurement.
{"formula": "LiGd2RhO6", "space_group": "P2_1/c", "property": "band gap", "method": {"name": "HSE06, without phonons or spin–orbit coupling", "program": "dft", "known_error": "In our one test on a magnet of a 4d or 5d metal HSE06's gap was about 2 eV wider than the measured one, and in 44 magnetic insulators of 3d metals it missed by 0.7 eV on average."}, "notes": ["The least direct gap is taken within one spin.", "HSE06's band edges were sought on its k-mesh, at points where the ground state's bands lie at or near their edges, and where its own levels pointed to a narrower gap. So a place that symmetry doesn't fix is usually taken from those bands, and is only rough.", "HSE06 with spin–orbit coupling isn't set up here for magnets.", "Coordinates of k are in the reciprocal axes of the conventional cell.", "The remaining notes are on the crystal's structure and ground state.", "Without a U, r²SCAN can turn an insulating oxide or halide with moments into a metal.", "r²SCAN can give a metal moments that are too large, or that the real one lacks, and can choose the wrong order."], "caution": "Some of these results are doubtful; see the notes after them.", "structure": {"cell": {"a": 5.286, "b": 5.703, "c": 9.143, "beta": 124}, "sites": [["Li", "2a", 0, 0, 0], ["Gd", "4e", 0.2266, 0.0796, 0.7457], ["Rh", "2d", 0.5, 0, 0.5], ["O", "4e", 0.141, 0.1834, 0.448], ["O", "4e", 0.2749, 0.7105, 0.4452], ["O", "4e", 0.3579, 0.0348, 0.2508]], "relaxed_in": "r²SCAN", "starting_structure": "a guess, made by putting other elements into another crystal's structure, and relaxing or resizing it with learned potentials"}, "values": {"band_gap_eV": 1.15, "gap_type": "indirect", "valence_top_at": "near k = (0.45, 0, −0.3)", "conduction_bottom_at": "Γ", "least_direct_gap_eV": 1.26, "least_direct_gap_at": "zone-boundary point k = (0.5, 0, 0)", "band_gap_with_spin_orbit_eV": null}, "ground_state": {"method": "r²SCAN", "program": "dft", "energy_above_hull_meV_per_atom": 5, "band_gap_eV": 0.0, "magnetic_order": "ferrimagnetic", "kind_of_order_is_decided_in_this_method": false}, "notes_on_the_results": {"notes": ["Both edges belong to the majority spin.", "HSE06 can hold up moments and open a false gap in a compound of a 4d or 5d metal that is really a metal, as many ruthenates and molybdates are.", "The structure was relaxed as a metal's, since r²SCAN leaves it no gap.", "The remaining notes are on the crystal's structure and ground state.", "The magnetic order is undecided, since the lowest states are too close to rank with confidence.", "The ground state leaves out spin–orbit coupling, which is strong on Rh, and can change or remove the moments, and with them the order and any gap."]}, "run_times": {"this_property": ["HSE06 single point with band energies (20 atoms, 80 k-points, bands at 13 k-points, spin-polarised): 3.7 min on 16 vCPUs (Intel Xeon)."]}}